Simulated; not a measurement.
{"series": "surface segregation, as the crystal changes (dopant: Mg; its sublattice: cation sites; face: (110); cover: none)", "what_changes": "the crystal", "about": "These values are gathered from the members' own records, and the series may have further members that aren't given here. A pair of members is compared in the methods that have both. The methods disagree on it if two put it in opposite orders, each by more than any stated margin, and it's otherwise too close to tell if one is within that margin. Signs are counted likewise. A percentage is null where the mean size is within the margin. Agreement between methods doesn't show that they're right.", "quantities": [{"quantity": "the segregation energy from a deep layer to the lowest site in the outermost layer of the atoms that it replaces, with any cover left in place, in eV", "methods_and_checks": ["Plane-wave PAW DFT on slabs in the DFT code, with no zero-point terms. The structures were relaxed with r²SCAN+rVV10, and any other method is a single point on those. This sort of step missed our check against measurements. Against 6 measured segregation enthalpies on Si(001) and Ge(001), r²SCAN+rVV10 was off by 0.29 eV on average (53% of their mean size), and too low in 4. On the same structures the error was 0.30 eV (53%) in HSE06-D3(BJ), 0.26 eV (47%) in rev-vdW-DF2, 0.28 eV (51%) in RPBE. Of 9 differences over 0.3 eV between those cases, r²SCAN+rVV10 had the right sign in 8, and was off by 0.39 eV (72%) on average. The references are all one laboratory's, from growth that may not have reached equilibrium, and no compound was checked. RPBE has no dispersion term, so can put a state that dispersion binds, as it does a large adsorbed molecule, far too high. The methods' agreement is therefore also counted without it. "], "members": [{"member": "AlAs", "note": "Its own record lists a doubt. The program warned of one of its states in HSE06-D3(BJ).", "r²SCAN+rVV10": -0.61, "HSE06-D3(BJ)": -0.85, "rev-vdW-DF2": -0.42, "RPBE": -0.38}, {"member": "AlSb", "note": "The program warned of one of its states in HSE06-D3(BJ).", "r²SCAN+rVV10": -0.46, "HSE06-D3(BJ)": -0.66, "rev-vdW-DF2": -0.28, "RPBE": -0.27}, {"member": "GaAs", "note": "The program warned of one of its states in HSE06-D3(BJ).", "r²SCAN+rVV10": -0.17, "HSE06-D3(BJ)": -0.18, "rev-vdW-DF2": -0.09, "RPBE": -0.06}, {"member": "GaP", "note": "The program warned of one of its states in HSE06-D3(BJ).", "r²SCAN+rVV10": -0.44, "HSE06-D3(BJ)": -0.64, "rev-vdW-DF2": -0.23, "RPBE": -0.17}, {"member": "GaSb", "note": "The program warned of one of its states in HSE06-D3(BJ).", "r²SCAN+rVV10": -0.17, "HSE06-D3(BJ)": -0.17, "rev-vdW-DF2": -0.1, "RPBE": -0.08}, {"member": "InAs", "note": "The program warned of one of its states in HSE06-D3(BJ).", "r²SCAN+rVV10": 0.05, "HSE06-D3(BJ)": -0.16, "rev-vdW-DF2": 0.28, "RPBE": 0.31}, {"member": "InP", "note": "The program warned of one of its states in HSE06-D3(BJ).", "r²SCAN+rVV10": -0.13, "HSE06-D3(BJ)": -0.37, "rev-vdW-DF2": 0.12, "RPBE": 0.15}, {"member": "InSb", "note": "The program warned of one of its states in HSE06-D3(BJ).", "r²SCAN+rVV10": 0.09, "HSE06-D3(BJ)": -0.09, "rev-vdW-DF2": 0.28, "RPBE": 0.31}], "agreement": {"margin": 0.03, "all methods but RPBE": {"on_each_member's_sign": {"agree": 5, "disagree": 3}, "on_each_pair's_order": {"agree": 21, "disagree": 2, "too_close_to_tell": 5}}, "all methods": {"on_each_member's_sign": {"agree": 5, "disagree": 3}, "on_each_pair's_order": {"agree": 21, "disagree": 2, "too_close_to_tell": 5}}, "HSE06-D3(BJ) against r²SCAN+rVV10": {"on_each_member's_sign": {"agree": 6, "disagree": 2}, "on_each_pair's_order": {"agree": 22, "disagree": 2, "too_close_to_tell": 4}, "mean_difference": -0.16, "mean_absolute_difference_as_percent_of_the_mean_size": 60.4, "mean_absolute_difference_in_changes_between_members_as_percent_of_their_mean_size": 34.8}, "rev-vdW-DF2 against r²SCAN+rVV10": {"on_each_member's_sign": {"agree": 7, "disagree": 1}, "on_each_pair's_order": {"agree": 25, "disagree": 0, "too_close_to_tell": 3}, "mean_difference": 0.175, "mean_absolute_difference_as_percent_of_the_mean_size": 66.0, "mean_absolute_difference_in_changes_between_members_as_percent_of_their_mean_size": 25.1}, "RPBE against r²SCAN+rVV10": {"on_each_member's_sign": {"agree": 7, "disagree": 1}, "on_each_pair's_order": {"agree": 25, "disagree": 0, "too_close_to_tell": 3}, "mean_difference": 0.206, "mean_absolute_difference_as_percent_of_the_mean_size": 77.8, "mean_absolute_difference_in_changes_between_members_as_percent_of_their_mean_size": 28.0}}}, {"quantity": "the segregation energy from a deep layer to the lowest site in the second outermost layer of the atoms that it replaces, with any cover left in place, in eV", "methods_and_checks": ["Plane-wave PAW DFT on slabs in the DFT code, with no zero-point terms. The structures were relaxed with r²SCAN+rVV10, and any other method is a single point on those. This sort of step missed our check against measurements. Against 6 measured segregation enthalpies on Si(001) and Ge(001), r²SCAN+rVV10 was off by 0.29 eV on average (53% of their mean size), and too low in 4. On the same structures the error was 0.30 eV (53%) in HSE06-D3(BJ), 0.26 eV (47%) in rev-vdW-DF2, 0.28 eV (51%) in RPBE. Of 9 differences over 0.3 eV between those cases, r²SCAN+rVV10 had the right sign in 8, and was off by 0.39 eV (72%) on average. The references are all one laboratory's, from growth that may not have reached equilibrium, and no compound was checked. RPBE has no dispersion term, so can put a state that dispersion binds, as it does a large adsorbed molecule, far too high. The methods' agreement is therefore also counted without it. "], "members": [{"member": "AlAs", "note": "Its own record lists a doubt. The program warned of one of its states in HSE06-D3(BJ).", "r²SCAN+rVV10": -0.14, "HSE06-D3(BJ)": -0.33, "rev-vdW-DF2": 0.0, "RPBE": 0.04}, {"member": "AlSb", "note": "The program warned of one of its states in HSE06-D3(BJ).", "r²SCAN+rVV10": -0.14, "HSE06-D3(BJ)": -0.13, "rev-vdW-DF2": -0.13, "RPBE": -0.15}, {"member": "GaAs", "note": "The program warned of one of its states in HSE06-D3(BJ).", "r²SCAN+rVV10": -0.18, "HSE06-D3(BJ)": -0.17, "rev-vdW-DF2": -0.15, "RPBE": -0.18}, {"member": "GaP", "note": "The program warned of one of its states in HSE06-D3(BJ).", "r²SCAN+rVV10": -0.23, "HSE06-D3(BJ)": -0.21, "rev-vdW-DF2": -0.19, "RPBE": -0.19}, {"member": "GaSb", "note": "The program warned of one of its states in HSE06-D3(BJ).", "r²SCAN+rVV10": -0.22, "HSE06-D3(BJ)": -0.2, "rev-vdW-DF2": -0.19, "RPBE": -0.24}, {"member": "InAs", "note": "The program warned of one of its states in HSE06-D3(BJ).", "r²SCAN+rVV10": 0.06, "HSE06-D3(BJ)": 0.04, "rev-vdW-DF2": 0.08, "RPBE": 0.07}, {"member": "InP", "note": "The program warned of one of its states in HSE06-D3(BJ).", "r²SCAN+rVV10": 0.02, "HSE06-D3(BJ)": 0.0, "rev-vdW-DF2": 0.06, "RPBE": 0.06}, {"member": "InSb", "note": "The program warned of one of its states in HSE06-D3(BJ).", "r²SCAN+rVV10": 0.03, "HSE06-D3(BJ)": 0.01, "rev-vdW-DF2": 0.04, "RPBE": 0.02}], "agreement": {"margin": 0.03, "all methods but RPBE": {"on_each_member's_sign": {"agree": 5, "disagree": 0, "too_close_to_tell": 3}, "on_each_pair's_order": {"agree": 18, "disagree": 4, "too_close_to_tell": 6}}, "all methods": {"on_each_member's_sign": {"agree": 5, "disagree": 1, "too_close_to_tell": 2}, "on_each_pair's_order": {"agree": 14, "disagree": 4, "too_close_to_tell": 10}}, "HSE06-D3(BJ) against r²SCAN+rVV10": {"on_each_member's_sign": {"agree": 6, "disagree": 0, "too_close_to_tell": 2}, "on_each_pair's_order": {"agree": 20, "disagree": 3, "too_close_to_tell": 5}, "mean_difference": -0.0238, "mean_absolute_difference_as_percent_of_the_mean_size": 30.4, "mean_absolute_difference_in_changes_between_members_as_percent_of_their_mean_size": 46.1}, "rev-vdW-DF2 against r²SCAN+rVV10": {"on_each_member's_sign": {"agree": 5, "disagree": 0, "too_close_to_tell": 3}, "on_each_pair's_order": {"agree": 22, "disagree": 0, "too_close_to_tell": 6}, "mean_difference": 0.04, "mean_absolute_difference_as_percent_of_the_mean_size": 31.4, "mean_absolute_difference_in_changes_between_members_as_percent_of_their_mean_size": 28.9}, "RPBE against r²SCAN+rVV10": {"on_each_member's_sign": {"agree": 5, "disagree": 1, "too_close_to_tell": 2}, "on_each_pair's_order": {"agree": 18, "disagree": 0, "too_close_to_tell": 10}, "mean_difference": 0.0288, "mean_absolute_difference_as_percent_of_the_mean_size": 30.4, "mean_absolute_difference_in_changes_between_members_as_percent_of_their_mean_size": 46.6}}}]}